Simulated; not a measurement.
{"formula": "Tl2CdGeO4", "space_group": "Pmn2_1", "property": "relaxed structure and formation energy", "method": {"name": "r²SCAN+rVV10", "program": "our DFT code", "known_error": "On layered crystals in our tests, it missed measured formation enthalpies by 0.08 eV per atom and volumes by 1.9% on average. Its competing phases and elements may have used any of our builds. Put on one zero, their energies agreed within 0.13 meV per atom in nine of ten, but about one magnetic run in fifty ended in another state."}, "notes": ["A learned potential took the relaxation's first steps, and DFT finished it. No distortion of lower symmetry was looked for, except any that an order of spins or orbitals brings, so the crystal may be unstable against one.", "The values with spin–orbit coupling rest on a further run, with no atom moved. All the others leave it out. In our tests on six compounds, our DFT code and VASP differed by 0.01 eV per atom on average in the coupling's effect on the formation energy.", "The hull is built from a list of measured and predicted phases of these elements, in the same method. Most of those were relaxed by a learned potential and then loosely by DFT, which in a few left the potential's cell as it was.", "Without spin–orbit coupling, which lowers free atoms of Tl, Pb, Bi and Po, the cohesive energy is too high.", "A label such as O1 counts that element's sites, in the structure's order.", "The formation energy is relative to hcp Tl, hcp Cd, diamond Ge and O₂ molecules.", "Our list of phases has no other structure of this formula, so none was compared.", "The gap of an oxide of Zn, Cd, In or tetravalent Sn in r²SCAN+rVV10 is often half the real one."], "structure": {"cell": {"a": 6.787, "b": 8.011, "c": 5.357}, "sites": [["Tl", "4b", 0.2485, 0.1626, 0], ["Cd", "2a", 0, 0.3836, 0.4784], ["Ge", "2a", 0, 0.6156, 0.9773], ["O", "2a", 0, 0.4016, 0.0642], ["O", "2a", 0, 0.632, 0.6476], ["O", "4b", 0.2138, 0.7142, 0.0885]], "relaxed_in": "r²SCAN+rVV10", "before_relaxation": {"source": "a calculated one from the Alexandria database", "space_group": "Pmn2_1", "cell": {"a": 6.916, "b": 8.593, "c": 5.548}, "sites": [["Tl", "4b", 0.2487, 0.1851, 0], ["Cd", "2a", 0, 0.3929, 0.4825], ["Ge", "2a", 0, 0.6112, 0.9837], ["O", "2a", 0, 0.4099, 0.0768], ["O", "2a", 0, 0.6245, 0.6604], ["O", "4b", 0.2139, 0.7048, 0.0895]]}}, "values": {"formation_energy_eV_per_atom": -1.326, "energy_above_hull_meV_per_atom": 20, "cohesive_energy_eV_per_atom": 4.01, "band_gap_eV": 1.51, "gap_is_direct": false, "least_direct_gap_eV": 1.61, "density_g_per_cm3": 7.5, "volume_Å3_per_atom": 18.2, "magnetic_order": "none", "formation_energy_with_spin_orbit_eV_per_atom": -1.29, "band_gap_with_spin_orbit_eV": 1.44, "least_direct_gap_with_spin_orbit_eV": 1.54, "dimensions_of_bonding": 2, "is_polar": true, "nearest_neighbours_Å": {"Ge–O": 1.76, "Cd–O": 2.18, "Tl–O": 2.43}, "neighbours": {"Tl": "3 O (1 at 2.43, 1 at 2.50 and 1 at 2.57 Å) [TlO₃ trigonal pyramid]", "Cd": "4 O (2 at 2.18, 1 at 2.19 and 1 at 2.22 Å) [CdO₄ tetrahedron, angles 102 to 126°]", "Ge": "4 O (2 at 1.76, 1 at 1.77 and 1 at 1.78 Å) [GeO₄ tetrahedron]", "O1": "1 Ge at 1.78 Å, 1 Cd at 2.22 Å (Ge–O–Cd 109°) and 2 Tl at 2.57 Å", "O2": "1 Ge at 1.77 Å, 1 Cd at 2.19 Å (Ge–O–Cd 110°) and 2 Tl at 2.50 Å", "O3": "1 Ge at 1.76 Å, 1 Cd at 2.18 Å and 1 Tl at 2.43 Å"}, "shortest_distances_of_other_pairs_Å": {"Cd–Ge": 3.25, "Tl–Tl": 3.37, "Tl–Cd": 3.54, "Tl–Ge": 3.55}, "lowest_mixture_of_other_formulas": [{"formula": "Tl6Ge2O7", "space_group": "P-3", "share_of_atoms": 0.625, "formation_energy_eV_per_atom": -1.228, "structure_is_by_analogy": true}, {"formula": "Cd2GeO4", "space_group": "Pnma", "share_of_atoms": 0.292, "formation_energy_eV_per_atom": -1.608, "structure_is_from": "the Materials Project"}, {"formula": "CdO", "space_group": "Fm-3m", "share_of_atoms": 0.083, "formation_energy_eV_per_atom": -1.313, "structure_is_from": "the Materials Project"}], "energy_above_that_mixture_meV_per_atom": 20}, "notes_on_the_results": {"notes": ["Through its 3 O, Tl shares corners with 2 Tl (Tl–O–Tl 82 to 86°), 3 Cd and 3 Ge. Through its 4 O, Cd shares corners with 6 Tl and 4 Ge. Through its 4 O, Ge shares corners with 6 Tl and 4 Cd.", "The strongest bonds, judged by their lengths, form layers, and the shortest contact between those is Tl–O at 3.63 Å.", "No moments survive from a start with parallel spins.", "The band gap is indirect, from the zone-boundary point k = (0, 0.5, 0) to a point near k = (0, 0.5, 0.33). The least direct gap lies at the zone-boundary point k = (0, 0.5, 0). Here k is in the reciprocal axes of the conventional cell."]}, "run_times": {"relaxation_and_ground_state": ["The learned potential PET-MAD, first guess at the structure, which DFT may not use (16 atoms): 10 s on 4 vCPUs (Intel Xeon).", "Our DFT code, r²SCAN+rVV10 single point, 2 runs (16 atoms): 19 s (24 k-points) and 50 s (36 k-points, spin-polarised) on 4 vCPUs (Intel Xeon).", "Our DFT code, r²SCAN+rVV10 relaxation, 2 runs (16 atoms): 9 s (144 k-points, 2 steps) and 18 s (36 k-points, 8 steps) on 16 vCPUs.", "Our DFT code, r²SCAN+rVV10 single point with band energies, 2 runs (16 atoms, 36 k-points): 11 s (bands at 28 k-points) and 21 s (bands at 74 k-points) on 16 vCPUs (Intel Xeon).", "Our DFT code, r²SCAN+rVV10 single point with band energies (16 atoms, 36 k-points, bands at 7 k-points): 28 s on 4 vCPUs (Intel Xeon).", "Our DFT code, r²SCAN+rVV10+SOC single point with band energies (16 atoms, 24 k-points, bands at 12 k-points): 18 s on 16 vCPUs (Intel Xeon).", "Together these used 28 vCPU-minutes."]}}